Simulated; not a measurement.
{"formula": "PdCuAs", "space_group": "I4mm", "property": "optical response and colour of a metal", "method": {"name": "r²SCAN", "program": "dft", "known_error": "In our tests on 21 metals, its reflectance near 633 nm missed the measured one by 4 percentage points in the median, but by 19 to 28 in copper, TiN and AuAl₂, and in an earlier test by 38 in VN."}, "notes": ["The spectrum is that of independent particles, without local fields or spin–orbit coupling. The free electrons' damping isn't calculated, but taken as 0.1 eV. The transitions between bands are smeared by 0.1 eV, and their lifetimes, which would smooth peaks and dips, are left out.", "A reflectance is a flat surface's at normal incidence, and the colour is that of its mirror reflection in daylight. They and ε are means over polarisations. The film is free-standing and has that mean ε, and the sunlight is AM1.5G. The sphere is far smaller than the wavelength, and a value for a range is a mean over photon energy. The dip is the lowest clear local minimum from 390 to 750 nm, and its place is only rough.", "r²SCAN puts the filled d bands of Cu too high, so any transitions from them begin too low, in a true metal by some tenths of an eV.", "The lowest plasmon is taken as the first energy at which ε₁ rises through zero with an ε₂ under 2, or under 5 if that zero is sharp. The strongest peak of energy loss can lie far higher. Over 8 eV ε₁ often grazes zero, so the plasmon can be many eV wide, and another zero could have counted. Its energy hasn't been tested against measurement."], "structure": {"cell": {"a": 3.372, "c": 7.711}, "sites": [["Pd", "2a", 0, 0, 0], ["Cu", "2a", 0, 0, 0.3385], ["As", "2a", 0, 0, 0.6587]], "relaxed_in": "r²SCAN", "starting_structure": "a calculated one from the Alexandria database"}, "values": {"unscreened_plasma_energy_of_free_electrons_eV": 6.73, "least_unscreened_plasma_energy_over_polarisations_eV": 6.34, "polarisation_of_plasmon_and_onset": "none, as they are those of the mean ε", "lowest_plasmon_eV": 17.32, "interband_onset_eV": null, "reflectance_percent": {"450 nm": 55, "550 nm": 53, "633 nm": 53, "650 nm": 53}, "permittivity_at_633_nm": {"ε1": -0.78, "ε2": 18}, "dip_in_reflectance": {"wavelength_nm": 700, "reflectance_percent": 51}, "interband_ε2": {"0.5 eV": 25, "0.75 eV": 22, "1 eV": 25, "1.25 eV": 18, "1.5 eV": 13, "2 eV": 17, "3 eV": 12, "5 eV": 10}, "plasmonic_quality_−ε1/ε2_at_633_nm": 0.04, "colour_CIELAB": {"L*": 78, "a*": 0, "b*": -1, "C*": 1}, "sunlight_absorbed_by_an_opaque_piece_percent": 37, "daylight_through_a_10_nm_film_percent": 24, "width_of_hyperbolic_range_eV": 0.0, "absorption_of_a_small_sphere_in_water_um2_per_um3": {"400 to 700 nm": 17, "700 to 1350 nm": 6.5}, "mean_interband_ε2_from_800_to_2500_nm": 21}, "ground_state": {"method": "r²SCAN", "program": "dft", "energy_above_hull_meV_per_atom": 131, "magnetic_order": "none"}, "notes_on_the_results": {"notes": ["The free electrons' plasma energy is 6.73 eV (6.9 across c and 6.3 along c). The mean ε₁ first rises through zero at 3.97 eV, but with an ε₂ of 9.1 that is too damped to count as a plasmon. The lowest zero that is sharp, or has little loss, is the plasmon at 17.32 eV.", "Up to 8 eV, the mean ε₂ of the transitions between bands has a local peak of 18 at 2.2 eV. It is already over 1 at 0.3 eV, the lowest energy that is looked at, so no onset is given. A clear window, in which it stays under 1 just above the plasmon, is looked for only where the plasmon lies under 5 eV.", "At 633 nm, depending on the polarisation, it reflects 53% across c and 51% along c, a contrast of 2 points.", "The absorption of a small sphere of it in water has no strong, clear peak between 0.5 and 5 eV, but rises to 48 μm² per μm³ by 5 eV. The sphere's plasmon needs ε₁ near −3.5 and a small ε₂.", "From 3.04 eV to 4.58 eV, ε₁ is negative for one polarisation and positive for another, and that is the widest of several such stretches. But to count as hyperbolic it has to be larger in size than ε₂ in both, and no such range is 0.05 eV wide. Within that stretch it comes nearest at 3.87 eV, where ε is −1.2 + 8.3i across c and 1.6 + 11i along c."]}, "run_times": {"this_property": ["r²SCAN single point with independent-particle optics (3 atoms, 1,600 k-points, 800-point k-mesh for the optics, 47 bands, k·p interpolation between the k-points): 63 s on 4 vCPUs (Intel Xeon)."]}}